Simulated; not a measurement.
{"material": "amorphous As₃₈Se₆₂", "nominal_atomic_percent": {"As": 38.0, "Se": 62.0}, "how_its_cells_were_made": "A learned potential (a NEP) cooled 6 melts of about 100 atoms (starting temperature 1200 K) at 0.7 K/ps, under 0.3 GPa, and another, PET-MAD, annealed them. VASP, in r²SCAN+rVV10 without spin, then relaxed each glass's atoms and volume at 0 K. The melts were cooled under a load, which was chosen to bring six trial glasses near their measured densities. So fast a quench leaves more disorder than a real glass has, and the composition may really crystallise or unmix.", "cell": "Number 6 of 6. One cell's values scatter about the glass's.", "atoms_in_the_cell": {"As": 38, "Se": 62}, "structure": {"method": "A learned potential's quench, last relaxed in r²SCAN+rVV10 by our DFT code.", "cubic_cell_side_angstrom": 14.267, "positions_angstrom": {"As": [[0.96, 13.62, 1.6], [6.19, 12.86, 5.41], [10.4, 13.22, 0.32], [1.95, 7.45, 9.44], [5.74, 3.81, 10.23], [12.73, 1.79, 0.48], [9.98, 9.71, 10.64], [6.46, 3.32, 2.99], [0.2, 1.35, 7.63], [3.07, 9.24, 12.09], [3.66, 9.94, 1.21], [12.09, 12.95, 8.97], [5.86, 11.8, 13.67], [11.18, 7.0, 3.16], [10.89, 8.49, 13.8], [0.0, 5.38, 7.39], [8.16, 3.54, 14.27], [6.79, 7.49, 9.99], [5.66, 1.39, 13.95], [2.15, 11.78, 4.0], [9.36, 3.94, 5.38], [9.76, 0.11, 11.05], [10.65, 1.09, 7.54], [9.39, 3.86, 10.95], [0.73, 3.16, 10.83], [2.04, 7.23, 2.15], [3.04, 2.52, 7.96], [4.14, 5.47, 4.1], [4.53, 11.72, 6.85], [13.29, 6.57, 0.65], [5.45, 14.12, 2.59], [9.36, 0.08, 5.65], [13.66, 10.11, 12.17], [14.05, 12.15, 6.45], [9.57, 10.43, 6.32], [4.06, 8.41, 6.31], [10.04, 10.61, 2.94], [11.04, 6.98, 6.96]], "Se": [[7.01, 3.53, 5.33], [3.75, 6.74, 8.0], [8.2, 10.0, 4.37], [12.57, 4.62, 9.03], [1.55, 13.75, 6.86], [13.99, 2.16, 2.55], [4.44, 0.86, 11.89], [10.72, 0.99, 1.57], [2.82, 3.41, 5.84], [9.05, 9.71, 12.88], [7.56, 2.33, 11.03], [5.98, 10.62, 11.5], [7.07, 5.34, 8.92], [4.63, 12.97, 8.94], [13.59, 11.11, 8.6], [6.21, 6.92, 12.29], [11.52, 9.08, 5.72], [5.99, 9.71, 0.61], [7.58, 13.82, 7.14], [9.61, 8.45, 1.66], [4.15, 10.53, 3.54], [3.95, 1.3, 1.38], [5.77, 3.79, 13.92], [5.87, 9.79, 7.25], [13.55, 0.46, 9.65], [4.32, 6.71, 1.82], [2.46, 4.29, 9.58], [6.61, 12.3, 9.98], [11.53, 12.67, 11.29], [8.19, 4.75, 2.12], [12.54, 1.36, 6.1], [2.49, 9.76, 9.79], [2.2, 0.66, 12.56], [3.86, 6.92, 11.97], [9.02, 6.3, 5.83], [5.45, 2.39, 8.36], [9.56, 3.21, 7.68], [8.72, 12.22, 1.78], [3.53, 12.03, 14.24], [0.12, 7.74, 7.86], [1.01, 5.3, 1.02], [12.4, 10.35, 14.22], [1.99, 6.5, 4.46], [1.1, 10.32, 5.61], [9.1, 5.3, 12.91], [5.65, 6.92, 5.32], [7.5, 1.17, 2.52], [8.6, 13.77, 13.04], [1.62, 2.89, 13.05], [9.22, 7.52, 9.9], [13.27, 8.03, 2.63], [10.97, 2.12, 11.68], [0.91, 8.32, 12.83], [12.52, 5.57, 5.7], [13.65, 13.94, 14.01], [13.82, 14.26, 3.41], [4.64, 0.36, 4.81], [11.56, 5.18, 1.63], [10.8, 12.34, 5.5], [12.12, 8.57, 11.03], [0.78, 11.22, 2.04], [13.6, 5.1, 11.09]]}}, "density": {"method": "The volume that VASP's r²SCAN+rVV10 gave after the learned potential's quench.", "known_error": "It was about 4% under the measured density in 32 chalcogenide glasses and films.", "g_per_cm3": 4.43}, "thermal_conductivity": {"method": "Calculated by the harmonic theory of Allen and Feldman, in r²SCAN+rVV10 without spin, by our plane-wave PAW DFT code. That relaxed the cell's atoms again at its volume, to 0.003 eV/Å, and found its force constants by perturbation theory, at 300 eV and Γ. They were interpolated to 4×4×4 wavevectors, with the long-ranged forces of the Born charges. A mode's diffusivity sums its couplings to the others by the heat flux, and we gave that sum's delta function a Gaussian's standard deviation of 0.38 meV, which is four spacings of the lower half of the modes. The modes have Bose–Einstein statistics, and the structure is frozen at every temperature. Anharmonicity, the long free paths of sound waves, any electrons' heat and a film's interfaces are left out.", "known_error": "It usually reads low, and it failed its check on changes. For about 35 chalcogenide glasses and films at room temperature, it gave a median of about 0.75 of the measured value, and 0.6 to 1.15 for eight in ten. Most bulk selenides read about 0.7, as did Ge₂Sb₂Te₅, the best-measured film, while one laboratory's films and two Te-rich glasses mostly read high. It followed the changes among bulk Ge–Ga–Se glasses, but among like tellurides it did worse than assuming none. Other temperatures are unchecked, and many such glasses soften or crystallise below 600 K.", "at_300_k_w_per_m_k": 0.165, "along_x_y_and_z_at_300_k_w_per_m_k": [0.177, 0.145, 0.174], "by_temperature_w_per_m_k": {"100 K": 0.147, "150 K": 0.157, "200 K": 0.162, "250 K": 0.164, "300 K": 0.165, "400 K": 0.167, "500 K": 0.167, "600 K": 0.168}}, "dielectric_response": {"method": "Perturbation theory in r²SCAN+rVV10 by our DFT code, on one shifted k-point, with the ions' part from the harmonic modes at Γ. One soft mode can dominate that part in a cell.", "known_error": "These weren't checked against measurements, and defect levels in a quenched cell's gap can inflate them. In 99 chalcogenide cells the electronic constant was a median 6% above that of a method in VASP, and the static one 9%.", "electronic_dielectric_constant": 8.16, "static_dielectric_constant": 12.9, "mean_born_charges_e": {"As": 1.8, "Se": -1.1}}, "run_times": ["r²SCAN+rVV10 relaxation, perturbation theory with a field and Allen–Feldman sums in our DFT code (100 atoms): 1,053 s on 16 vCPUs (AMD EPYC)."]}